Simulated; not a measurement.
{"formula": "CuSiO3·H2O", "space_group": "R-3", "property": "magnetic ground state among collinear orders", "method": {"name": "r²SCAN+U (U = 3 eV on Cu)", "program": "dft", "known_error": "It can choose the wrong order, or give one to a crystal that really has none, and on three antiferromagnets of divalent Cu in our tests, r²SCAN with a U made the strongest coupling 1.3 to 1.9 times the measured one. Its competing phases and elements may have used any of our builds. Put on one zero, their energies agreed within 0.13 meV per atom in nine of ten, but about one magnetic run in fifty ended in another state."}, "notes": ["The moments are spins alone, and a site's is that within a sphere whose radius is about 0.4 of its atom's shortest bond.", "A label such as O3 counts that element's sites, in the structure's order.", "In our tests on ten oxides and oxychlorides of divalent Cu, the gap in r²SCAN with a U missed measured ones by 0.4 eV on average, and was from 1.0 too narrow to 0.4 too wide."], "caution": "Some of these results are doubtful; see the notes after them.", "structure": {"cell": {"a": 14.592, "c": 7.744}, "sites": [["Cu", "18f", 0.0009, 0.4055, 0.4337], ["H", "18f", 0.0281, 0.153, 0.9538], ["H", "18f", 0.0621, 0.8846, 0.1907], ["Si", "18f", 0.0408, 0.8243, 0.5417], ["O", "18f", 0.0189, 0.7195, 0.4367], ["O", "18f", 0.0441, 0.8611, 0.0713], ["O", "18f", 0.0674, 0.5593, 0.3829], ["O", "18f", 0.072, 0.1803, 0.4158]], "relaxed_in": "r²SCAN+U (U = 3 eV on Cu)", "starting_structure": "a measured one from the Crystallography Open Database"}, "values": {"magnetic_order": "antiferromagnetic", "kind_of_order_is_decided_in_this_method": true, "net_moment_μB_per_formula_unit": 0.0, "site_moments_μB": {"Cu": [0.74, -0.74], "O3": [0.1, -0.1]}, "list_of_orders": [{"order": "the ground state's order (spins opposed in none of the Cu–Cu pairs at 2.96 Å and all at 3.15 Å)", "energy_meV_per_magnetic_atom": -5.5}, {"order": "spins opposed in all of the Cu–Cu pairs at 2.96 Å and all at 3.15 Å", "energy_meV_per_magnetic_atom": -4.6}, {"order": "spins opposed in none of the Cu–Cu pairs at 2.96 Å and 2/3 at 3.15 Å", "energy_meV_per_magnetic_atom": -3.3}, {"order": "spins opposed in 1/3 of the Cu–Cu pairs at 2.96 Å and 2/3 at 3.15 Å", "energy_meV_per_magnetic_atom": -3.1}, {"order": "parallel spins", "energy_meV_per_magnetic_atom": 0}]}, "ground_state": {"method": "r²SCAN+U", "program": "dft", "energy_above_hull_meV_per_atom": 7}, "notes_on_the_results": {"notes": ["By their coarse meshes of k-points, the list's energies can be several meV off.", "Spins are parallel out to 2.96 Å, and opposed in all of the Cu–Cu pairs at 3.15 Å. The spins form (001) layers 1.0 to 1.6 Å apart, two up and two down.", "This is the lowest state found from 14 collinear starts. The list's distances and energies, per Cu, are from rougher runs with fewer k-points, on the structure relaxed from parallel spins. With the full k-points, and relaxed only where that promised a gain, this state lies 5.5 meV per Cu below parallel spins. Relaxing this order promised next to no gain, so its structure is the one to which the parallel start relaxed. The list leaves out further states, from −2.9 up.", "The electrons with a U may settle in several states, and this is the lowest that a search found in this cell."]}}